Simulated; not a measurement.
{"formula": "Pt2Ge3", "space_group": "P2_1/m", "property": "relaxed structure and formation energy", "method": {"name": "r²SCAN", "program": "our DFT code", "known_error": "On alloys and other crystals with few anions or none in our tests, it missed measured formation enthalpies by 0.05 eV per atom and volumes by 1.5% on average. Its competing phases and elements may have used any of our builds. Put on one zero, their energies agreed within 0.13 meV per atom in nine of ten, but about one magnetic run in fifty ended in another state."}, "notes": ["A learned potential took the relaxation's first steps, and DFT finished it. No distortion of lower symmetry was looked for, except any that an order of spins or orbitals brings, so the crystal may be unstable against one.", "The values with spin–orbit coupling rest on a further run, with no atom moved. All the others leave it out. In our tests on six compounds, our DFT code and VASP differed by 0.01 eV per atom on average in the coupling's effect on the formation energy.", "The hull is built from a list of measured and predicted phases of these elements, in the same method. Most of those were relaxed by a learned potential and then loosely by DFT, which in a few left the potential's cell as it was.", "In our tests the cohesive energies of 22 transition metals missed by 0.4 eV per atom on average, and a compound carries its elements' errors in proportion.", "The states at the Fermi level are averaged over about 0.1 eV.", "A label such as Pt1 counts that element's sites, in the structure's order.", "The formation energy is relative to fcc Pt and diamond Ge."], "values": {"formation_energy_eV_per_atom": -0.358, "energy_above_hull_meV_per_atom": 50, "cohesive_energy_eV_per_atom": 4.96, "band_gap_eV": 0.0, "states_at_fermi_level_per_eV_per_atom": 0.33, "unenhanced_sommerfeld_coefficient_mJ_per_K2_per_mol_of_atoms": 0.78, "density_g_per_cm3": 11.09, "volume_Å3_per_atom": 18.21, "magnetic_order": "none", "formation_energy_with_spin_orbit_eV_per_atom": -0.339, "band_gap_with_spin_orbit_eV": 0.0, "states_at_fermi_level_with_spin_orbit_per_eV_per_atom": 0.34, "dimensions_of_bonding": 3, "is_polar": false, "nearest_neighbours_Å": {"Pt–Ge": 2.47, "Ge–Ge": 2.5}, "neighbours": {"Pt1": "6 Ge (2 at 2.47, 1 at 2.52 and 3 at 2.55 Å) and 1 Pt at 2.92 Å", "Pt2": "6 Ge (1 at 2.49, 2 at 2.52 and 3 at 2.63 Å) and 3 Pt (1 at 2.92 and 2 at 3.06 Å)", "Ge1": "1 Ge at 2.50 Å and 4 Pt (3 at 2.52 and 1 at 2.63 Å)", "Ge2": "3 Pt (2 at 2.47 and 1 at 2.55 Å) and 1 Ge at 2.50 Å", "Ge3": "5 Pt (1 at 2.49, 2 at 2.55 and 2 at 2.63 Å)"}, "lowest_mixture_of_other_formulas": [{"formula": "PtGe2", "space_group": "Pnnm", "share_of_atoms": 0.6, "formation_energy_eV_per_atom": -0.324, "structure_is_from": "the Materials Project"}, {"formula": "PtGe", "space_group": "Pnma", "share_of_atoms": 0.4, "formation_energy_eV_per_atom": -0.471, "structure_is_from": "the Materials Project"}], "energy_above_that_mixture_meV_per_atom": 24}, "structure": {"cell": {"a": 6.16, "b": 3.631, "c": 8.149, "beta": 92.22}, "sites": [["Pt", "2e", 0.1903, 0.25, 0.1696], ["Pt", "2e", 0.3034, 0.25, 0.5206], ["Ge", "2e", 0.5775, 0.25, 0.2811], ["Ge", "2e", 0.8092, 0.25, 0.0361], ["Ge", "2e", 0.9343, 0.25, 0.6356]], "relaxed_in": "r²SCAN", "before_relaxation": {"source": "a calculated one from the Alexandria database", "space_group": "P2_1/m", "cell": {"a": 6.283, "b": 3.59, "c": 8.289, "beta": 92.51}, "sites": [["Pt", "2e", 0.1901, 0.25, 0.1697], ["Pt", "2e", 0.3041, 0.25, 0.5204], ["Ge", "2e", 0.5728, 0.25, 0.2793], ["Ge", "2e", 0.811, 0.25, 0.0406], ["Ge", "2e", 0.9394, 0.25, 0.6365]]}}, "notes_on_the_results": {"notes": ["The crystal lies 50 meV per atom above another structure of this formula, one from the Materials Project in space group Pnma. That structure has a formation energy of −0.408 eV per atom and 17.6 Å³ per atom, and is listed with 20 atoms in its primitive cell. On its own mesh of k-points, that structure's gap is zero in r²SCAN. The Materials Project or the COD lists a sample in that space group.", "No lower state came from starting with parallel spins."]}, "run_times": {"relaxation_and_ground_state": ["The learned potential PET-MAD, first guess at the structure, which DFT may not use (10 atoms): 12 s on 4 vCPUs (AMD EPYC).", "Our DFT code, r²SCAN single point, 2 runs (10 atoms): 13 s (192 k-points, light settings) and 15 s (60 k-points, spin-polarised) on 4 vCPUs (AMD EPYC).", "Our DFT code, r²SCAN single point, 3 runs (10 atoms): from 5 s (192 k-points, spin-polarised, light settings) to 10 s (480 k-points) on 16 vCPUs (AMD EPYC), summing to 25 s.", "Our DFT code, r²SCAN relaxation, 2 runs (10 atoms): 18 s (216 k-points, 8 steps) and 27 s (480 k-points, 7 steps) on 16 vCPUs (AMD EPYC).", "Our DFT code, r²SCAN single point with band energies (10 atoms, 240 k-points, bands at 343 k-points): 15 s on 16 vCPUs (AMD EPYC).", "Our DFT code, r²SCAN single point with density of states (10 atoms, 96 k-points, 768-point k-mesh for the density of states): 14 s on 16 vCPUs (AMD EPYC).", "Our DFT code, r²SCAN+SOC single point with density of states (10 atoms, 96 k-points, 768-point k-mesh for the density of states): 38 s on 16 vCPUs (AMD EPYC).", "Together these used 39 vCPU-minutes."]}}